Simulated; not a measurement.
{"formula": "Y6IO12", "space_group": "R-3", "property": "relaxed structure and formation energy", "method": {"name": "r²SCAN", "program": "dft", "known_error": "On oxides and halides in our tests, it missed measured formation enthalpies by 0.07 eV per atom and volumes by 1% on average. Its competing phases and elements may have used any of our builds. Put on one zero, their energies agreed within 0.13 meV per atom in nine of ten, but about one magnetic run in fifty ended in another state."}, "notes": ["A learned potential took the relaxation's first steps, and DFT finished it. No distortion of lower symmetry was looked for, except any that an order of spins or orbitals brings, so the crystal may be unstable against one.", "The values with spin–orbit coupling rest on a further run, with no atom moved and the spins started along c. All the others leave it out.", "In our tests the cohesive energies of 22 transition metals missed by 0.4 eV per atom on average, and a compound carries its elements' errors in proportion.", "A label such as O1 counts that element's sites, in the structure's order.", "Our list of phases has no other structure of this formula, so none was compared.", "Its gap is called direct or indirect in the zone of the magnetic cell, which is twice as large as the crystal's primitive cell and folds its bands.", "r²SCAN can choose the wrong magnetic order, or give one to a crystal that really has none."], "caution": "Some of these results are doubtful; see the notes after them.", "structure": {"cell": {"a": 9.841, "c": 9.377}, "sites": [["Y", "18f", 0.0402, 0.2524, 0.6429], ["I", "3a", 0, 0, 0], ["O", "18f", 0.0313, 0.2231, 0.4002], ["O", "18f", 0.0414, 0.1915, 0.888]], "relaxed_in": "r²SCAN", "before_relaxation": {"source": "a calculated one from the Alexandria database", "space_group": "R-3", "cell": {"a": 9.921, "c": 9.479}, "sites": [["Y", "18f", 0.0402, 0.253, 0.6423], ["I", "3a", 0, 0, 0], ["O", "18f", 0.0315, 0.2232, 0.4005], ["O", "18f", 0.0436, 0.1927, 0.888]]}}, "values": {"formation_energy_eV_per_atom": -3.17, "energy_above_hull_meV_per_atom": 12, "cohesive_energy_eV_per_atom": 6.33, "band_gap_eV": 0.59, "gap_is_direct": false, "least_direct_gap_eV": 0.61, "density_g_per_cm3": 5.4, "volume_Å3_per_atom": 13.8, "magnetic_order": "antiferromagnetic", "kind_of_order_is_decided_in_this_method": true, "net_moment_μB_per_formula_unit": 0.0, "formation_energy_with_spin_orbit_eV_per_atom": -3.165, "band_gap_with_spin_orbit_eV": 0.59, "dimensions_of_bonding": 3, "is_polar": false, "nearest_neighbours_Å": {"I–O": 2.01, "Y–O": 2.2}, "neighbours": {"Y": "7 O at 2.20 to 2.67 Å", "I": "6 O at 2.01 Å [IO₆ octahedron, angles 85 to 95°]", "O1": "4 Y at 2.20 to 2.29 Å", "O2": "1 I at 2.01 Å and 3 Y (1 at 2.38, 1 at 2.42 and 1 at 2.67 Å)"}, "shortest_distances_of_other_pairs_Å": {"Y–Y": 3.54}, "lowest_mixture_of_other_formulas": [{"formula": "Y3IO8", "space_group": "P2_1/c", "share_of_atoms": 0.541, "formation_energy_eV_per_atom": -2.652, "structure_is_by_analogy": true}, {"formula": "Y2O3", "space_group": "Ia-3", "share_of_atoms": 0.451, "formation_energy_eV_per_atom": -3.871, "structure_is_from": "the Materials Project"}, {"formula": "I2", "share_of_atoms": 0.007}], "energy_above_that_mixture_meV_per_atom": 12}, "notes_on_the_results": {"notes": ["The hull is built from a list of measured and predicted phases of these elements, in the same method. Most of those were relaxed by a learned potential and then loosely by DFT, which in a few left the potential's cell as it was. Unlike the crystal, the competing phases and elements weren't searched for opposed orders of spins that no one atom holds, which could lower some of them.", "Through its 7 O, Y shares edges with 8 Y and 1 I, and corners with 2 Y and 1 I. Through its 6 O, I shares edges with 6 Y, and corners with 6 Y.", "The formation energy is relative to hcp Y (ferromagnetic in r²SCAN, unlike the real metal; the moments lower that metal by about 40 meV per Y atom), solid I₂ and O₂ molecules.", "The relaxed crystal is itself among the listed phases, one from Alexandria.", "Each spin is spread over several atoms or lies between them. The spin density's absolute value adds up to 1.00 μB per formula unit, and the moments within atomic spheres, without their signs, to 0.77. The state that counts as parallel spins has a net moment of 0.99 μB per formula unit.", "Where a spin is spread over several atoms, as here, the gap in r²SCAN was typically about half of HSE06's in our tests."]}, "run_times": {"relaxation_and_ground_state": ["The learned potential PET-MAD, first guess at the structure, which DFT may not use (19 atoms): 17 s on 4 vCPUs (AMD EPYC).", "r²SCAN single point, 2 runs (19 atoms): 13 s (81 k-points, light settings) and 17 s (54 k-points, spin-polarised) on 4 vCPUs (Intel Xeon).", "r²SCAN single point, 11 runs: from 4 s (19 atoms, 81 k-points, spin-polarised, light settings) to 20 s (38 atoms, 50 k-points, spin-polarised, light settings) on 16 vCPUs, summing to 1.8 min.", "r²SCAN relaxation, 3 runs (19 atoms, 6 steps): from 12 s (160 k-points) to 44 s (325 k-points) on 16 vCPUs, summing to 78 s.", "r²SCAN single point, 8 runs (spin-polarised): from 36 s (19 atoms, 80 k-points, light settings) to 5.5 min (38 atoms, 175 k-points) on 4 vCPUs (Intel Xeon), summing to 19 min.", "r²SCAN single point, 2 runs (38 atoms, 216 k-points, spin-polarised): 3.0 to 3.2 min each on 16 vCPUs (Intel Xeon).", "r²SCAN single point with band energies, 2 runs (38 atoms, 175 k-points, bands at 72 k-points, spin-polarised): 74 s to 2.0 min each on 16 vCPUs (Intel Xeon).", "r²SCAN single point with band energies (38 atoms, 3×3×3 k-mesh, bands at 9 k-points, spin-polarised): 47 s on 4 vCPUs (Intel Xeon).", "r²SCAN+SOC single point with band energies (38 atoms, 3×3×3 k-mesh, bands at 9 k-points): 51 min on 4 vCPUs (Intel Xeon).", "Together these used 8.1 vCPU-hours."]}}